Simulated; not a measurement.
{"material": "amorphous Si₇₉Al₂₁ oxynitride with 13% N", "family": "silicate glasses and oxynitrides", "design": {"base": "Si", "second": "Al", "second_percent": 21, "third": null, "third_percent": 0, "fourth": null, "fourth_percent": 0, "nitrogen": 13}, "nominal_atomic_percent": {"Al": 7.56, "N": 8.32, "O": 55.7, "Si": 28.42}, "method": "One cell of this glass, which learned potentials quenched from the melt and DFT then relaxed. One cell's values scatter about the glass's. Springs kept the hot anions from pairing. So fast a quench leaves more disorder than a real glass has, and the composition may really crystallise or unmix. VASP then calculated the cells in r²SCAN+rVV10 at one k-point, without spin. A cell counts as relaxed if no force is over 0.15 eV/Å. A learned potential proposes how the ions follow a strain or a field, and directions in which it slides are pinned. That can leave one cell's modulus a fifth too high. The moduli are Voigt's averages, an upper bound. Neighbours are counted within 1.32 times the cation's usual distance to its three nearest anions, and their means are over the cations. The mean bond length averages each kind of bond's median. The formation energy is from the elements' crystals and molecules, whose runs had their own cutoff and k-meshes, with no correction. The electrons' responses are plain r²SCAN's. The spectrum is of independent electrons on a finer mesh, with the empty bands raised by HSE06's shift. Tauc's line is fitted where α is 30,000 to 200,000 per cm, and no gap is given where it ends well below the cells' lowest transitions. The index is at 633 nm, from ε∞ in a finite field, with that spectrum's dispersion.", "check_against_measurements": {"summary": "Against measurements on dense films and bulk glasses of oxides and oxynitrides, this method's mean error, and its root-mean-square error in a change, were: density 1% low and 5% (45 cases); Young's modulus 18% low and 21% (29 cases); index 1% high and 3% (34 cases); dielectric constant κ 3% low and 37% (76 cases); Tauc gap 13% low and 23% (31 cases, and 1 with no value). Over amorphous materials of all sorts, they were 1% high and 2% for 50 bond lengths, and 1% high and 13% for 53 coordination numbers. No formation energy or thermal conductivity was compared.", "properties": {"density": {"bar": "met", "least_change_taken_as_resolved": "12%"}, "Young's modulus": {"bar": "missed, with an error in a change of 21% (23% among films), against a bar of 11% and 64% for predicting no change", "least_change_taken_as_resolved": "26%"}, "refractive index": {"bar": "missed, with an error in a change of 4.1% among films, against a bar of 3.5% and 19% for predicting no change", "least_change_taken_as_resolved": "7%"}, "dielectric constant κ": {"bar": "missed, with an error in a change of 37% (45% among films), against a bar of 15% and 90% for predicting no change", "least_change_taken_as_resolved": "45%"}, "Tauc gap": {"bar": "missed, with an error in a change of 23%, against a bar of 9% and 39% for predicting no change", "least_change_taken_as_resolved": "26%"}, "mean bond length": {"bar": "missed, with an error in a change of 2.7% among films, against a bar of 2% and 22% for predicting no change", "least_change_taken_as_resolved": "4%"}, "mean coordination number": {"bar": "missed, with an error in a change of 13% (15% among films), against a bar of 10% and 69% for predicting no change", "least_change_taken_as_resolved": "17%"}}}, "atoms_in_the_cell": {"Al": 8, "N": 8, "O": 56, "Si": 28}, "density_g_per_cm3": 2.509, "youngs_modulus_gpa": 87.294, "mean_coordination": 4.028, "mean_bond_length_angstrom": 1.668, "formation_energy_ev_per_atom": -2.751, "static_dielectric_constant": 5.142, "refractive_index": 1.571, "tauc_gap_ev": 6.499, "bulk_modulus_gpa": 51.461, "shear_modulus_gpa": 35.856, "electronic_dielectric_constant": 2.435, "hse06_gap_between_levels_at_gamma_ev": 5.527, "failures": [], "structure_from_the_learned_potential": {"cubic_cell_side_angstrom": 11.015, "positions_angstrom": {"Al": [[0.165, 5.801, 9.084], [1.27, 8.752, 7.628], [0.067, 8.106, 0.539], [8.855, 3.471, 9.498], [9.157, 7.905, 9.793], [6.153, 1.415, 1.126], [3.373, 3.676, 0.271], [6.327, 0.224, 9.194]], "N": [[9.682, 3.701, 5.823], [9.7, 6.173, 6.072], [5.387, 3.279, 4.03], [4.989, 1.454, 8.79], [6.5, 8.168, 1.42], [4.148, 4.155, 9.531], [7.449, 4.58, 3.82], [9.584, 0.721, 6.286]], "O": [[6.781, 7.534, 6.473], [0.97, 9.864, 8.858], [4.865, 2.6, 0.437], [8.077, 9.552, 5.766], [9.707, 0.223, 8.921], [0.943, 5.004, 5.139], [7.386, 0.141, 7.853], [1.427, 0.64, 3.561], [9.933, 5.354, 3.408], [2.79, 8.554, 6.905], [7.786, 2.024, 4.794], [10.37, 8.352, 2.082], [2.686, 2.573, 7.895], [10.336, 0.041, 2.04], [6.804, 1.531, 10.448], [8.598, 2.474, 8.13], [10.624, 9.006, 6.507], [8.975, 7.851, 8.1], [6.142, 8.842, 4.16], [7.985, 5.76, 1.421], [7.747, 7.155, 10.297], [0.486, 0.714, 10.677], [5.651, 5.944, 11.003], [3.249, 7.408, 2.248], [9.648, 4.87, 8.532], [0.456, 7.145, 7.85], [10.267, 1.956, 3.956], [10.183, 3.073, 10.516], [10.549, 6.814, 10.4], [7.189, 2.211, 2.225], [4.214, 8.917, 0.257], [3.131, 10.036, 4.838], [5.526, 6.102, 8.272], [5.28, 5.867, 2.914], [10.256, 9.912, 4.269], [8.014, 7.215, 3.521], [5.447, 5.553, 5.589], [7.459, 4.966, 7.103], [3.214, 0.009, 7.328], [3.024, 4.884, 6.814], [3.963, 1.112, 3.55], [5.274, 9.644, 6.431], [6.341, 9.765, 10.083], [3.23, 4.818, 1.552], [6.7, 3.924, 9.647], [2.893, 10.006, 2.215], [1.708, 8.415, 0.403], [4.548, 1.804, 6.109], [0.397, 2.352, 1.729], [8.182, 9.734, 2.745], [3.137, 5.651, 4.157], [1.567, 4.857, 8.971], [1.918, 2.907, 10.803], [10.092, 9.293, 10.537], [2.769, 3.155, 4.795], [5.718, 10.8, 1.415]], "Si": [[6.56, 8.944, 5.729], [7.031, 2.897, 3.653], [6.956, 6.745, 0.593], [5.54, 2.61, 9.882], [0.121, 1.223, 2.823], [3.005, 8.683, 1.286], [5.72, 9.458, 0.519], [10.058, 7.508, 7.008], [6.296, 6.071, 6.85], [0.476, 2.293, 0.109], [9.347, 2.104, 5.253], [9.04, 4.812, 6.947], [9.58, 10.129, 5.694], [3.65, 9.8, 6.35], [3.662, 5.914, 2.634], [9.791, 9.701, 2.726], [2.863, 10.923, 3.522], [5.524, 5.184, 9.588], [4.152, 2.317, 4.627], [10.882, 10.572, 9.76], [5.798, 4.933, 4.135], [2.836, 4.147, 8.288], [10.39, 5.04, 4.938], [8.38, 5.719, 3.003], [7.164, 8.49, 2.948], [8.775, 0.903, 7.81], [3.853, 1.481, 7.551], [2.507, 4.679, 5.271]]}}, "structure_relaxed_by_dft": {"cubic_cell_side_angstrom": 10.999, "positions_angstrom": {"Al": [[0.154, 5.786, 9.079], [1.257, 8.733, 7.617], [0.061, 8.088, 0.533], [8.797, 3.476, 9.492], [9.123, 7.906, 9.773], [6.158, 1.414, 1.122], [3.375, 3.66, 0.279], [6.336, 0.218, 9.175]], "N": [[9.672, 3.697, 5.818], [9.672, 6.166, 6.063], [5.386, 3.272, 4.02], [4.988, 1.439, 8.773], [6.498, 8.151, 1.418], [4.158, 4.129, 9.516], [7.447, 4.57, 3.814], [9.591, 0.726, 6.283]], "O": [[6.763, 7.525, 6.461], [0.949, 9.849, 8.842], [4.867, 2.59, 0.442], [8.077, 9.532, 5.756], [9.667, 0.23, 8.924], [0.949, 5.007, 5.156], [7.369, 0.146, 7.815], [1.428, 0.645, 3.554], [9.938, 5.349, 3.403], [2.78, 8.52, 6.896], [7.775, 2.013, 4.801], [10.353, 8.336, 2.078], [2.671, 2.555, 7.892], [10.33, 0.045, 2.03], [6.809, 1.529, 10.426], [8.58, 2.489, 8.108], [10.621, 8.996, 6.5], [8.95, 7.871, 8.082], [6.132, 8.843, 4.153], [7.985, 5.745, 1.424], [7.729, 7.115, 10.27], [0.484, 0.721, 10.66], [5.637, 5.92, 0.008], [3.246, 7.402, 2.235], [9.617, 4.872, 8.53], [0.44, 7.128, 7.849], [10.246, 1.962, 3.941], [10.145, 3.076, 10.498], [10.518, 6.809, 10.383], [7.197, 2.201, 2.223], [4.217, 8.899, 0.239], [3.118, 10.01, 4.827], [5.514, 6.101, 8.271], [5.283, 5.87, 2.91], [10.25, 9.895, 4.263], [8.007, 7.206, 3.525], [5.43, 5.538, 5.581], [7.439, 4.961, 7.099], [3.188, 0.004, 7.307], [3.038, 4.866, 6.812], [3.967, 1.101, 3.545], [5.262, 9.639, 6.426], [6.363, 9.739, 10.06], [3.235, 4.809, 1.552], [6.707, 3.922, 9.645], [2.892, 9.994, 2.2], [1.699, 8.41, 0.394], [4.538, 1.803, 6.104], [0.398, 2.367, 1.722], [8.172, 9.731, 2.74], [3.137, 5.649, 4.152], [1.565, 4.856, 8.962], [1.917, 2.909, 10.78], [10.062, 9.283, 10.529], [2.765, 3.154, 4.775], [5.716, 10.783, 1.405]], "Si": [[6.552, 8.94, 5.725], [7.032, 2.888, 3.652], [6.949, 6.723, 0.598], [5.53, 2.601, 9.86], [0.125, 1.235, 2.814], [3.004, 8.673, 1.269], [5.724, 9.439, 0.51], [10.031, 7.501, 6.997], [6.276, 6.063, 6.842], [0.466, 2.305, 0.101], [9.341, 2.102, 5.251], [9.019, 4.798, 6.943], [9.579, 10.118, 5.689], [3.634, 9.771, 6.34], [3.664, 5.912, 2.632], [9.782, 9.692, 2.721], [2.86, 10.903, 3.513], [5.52, 5.179, 9.582], [4.149, 2.314, 4.618], [10.852, 10.565, 9.748], [5.798, 4.925, 4.128], [2.829, 4.129, 8.283], [10.382, 5.036, 4.94], [8.383, 5.711, 3.007], [7.157, 8.482, 2.946], [8.759, 0.913, 7.793], [3.843, 1.467, 7.542], [2.51, 4.676, 5.27]]}}, "run_times": ["melt and quench on the learned potential PET-MAD-S 1.6 (with VASP's single points, to correct its pressure), 6 runs (100 to 103 atoms): 3,552 to 3,865 s each on 4 vCPUs (Intel Xeon).", "r²SCAN+rVV10 relaxation in VASP, 6 runs (100 to 103 atoms): 175 to 692 s each on 16 vCPUs (AMD EPYC, Intel Xeon).", "r²SCAN response to a field in VASP, 4 runs (100 atoms): 457 to 1,294 s each on 16 vCPUs (AMD EPYC, Intel Xeon).", "r²SCAN+rVV10 force constants in VASP, 4 runs (100 atoms): 370 to 592 s each on 16 vCPUs (AMD EPYC, Intel Xeon).", "r²SCAN+rVV10 elastic constants in VASP, 6 runs (100 to 103 atoms): 572 to 1,142 s each on 16 vCPUs (AMD EPYC, Intel Xeon).", "HSE06 levels in VASP, 4 runs (100 atoms): 96 to 172 s each on 16 vCPUs (AMD EPYC, Intel Xeon).", "r²SCAN optical spectrum in VASP, 4 runs (100 atoms): 391 to 575 s each on 16 vCPUs (AMD EPYC, Intel Xeon)."]}